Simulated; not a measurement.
{"formula": "Ag3MoO3F3", "space_group": "R3", "property": "electric field gradients and quadrupole couplings", "method": {"name": "r²SCAN", "program": "dft", "known_error": "In our tests on 74 crystals, 83 quadrupole couplings of various elements lay typically 10% from the measured ones, and within 25% four times in five, though small ones can be far off."}, "notes": ["The gradients are for atoms at rest. Vzz is the tensor's principal value of largest size. A coupling is the size of eQVzz/h, for the isotope's tabulated quadrupole moment Q (Stone, IAEA, INDC(NDS)-0833, 2021). A site's number counts its element's sites in the structure's order.", "The remaining notes are on the crystal's structure and ground state.", "r²SCAN puts Cu's and Ag's filled d levels too high, so such a compound's gap is typically 0.8 to 1.5 eV too narrow, and can close."], "caution": "Some of these results are doubtful; see the notes after them.", "structure": {"cell": {"a": 5.918, "c": 13.725}, "sites": [["Ag", "3a", 0, 0, 0], ["Ag", "3a", 0, 0, 0.2258], ["Ag", "3a", 0, 0, 0.4858], ["Mo", "3a", 0, 0, 0.7522], ["O", "9b", 0.0285, 0.2842, 0.8062], ["F", "9b", 0.0928, 0.6929, 0.313]], "relaxed_in": "r²SCAN", "starting_structure": "a calculated one from the Open Quantum Materials Database"}, "values": {"sites": {"Ag1": {"Vzz_1e21_V_per_m2": 7.29, "asymmetry": 0.0}, "Ag2": {"Vzz_1e21_V_per_m2": 4.63, "asymmetry": 0.0}, "Ag3": {"Vzz_1e21_V_per_m2": 7.57, "asymmetry": 0.0}, "Mo": {"Vzz_1e21_V_per_m2": 8.94, "asymmetry": 0.0, "isotope": "95Mo", "quadrupole_coupling_size_MHz": 4.75, "highest_NQR_line_MHz": 1.43}, "O": {"Vzz_1e21_V_per_m2": 1.1, "asymmetry": 0.8, "Vzz_axis": "at 42° to its shortest bond (to Mo)", "isotope": "17O", "quadrupole_coupling_size_MHz": 0.679, "highest_NQR_line_MHz": 0.186}, "F": {"Vzz_1e21_V_per_m2": 6.89, "asymmetry": 0.48}}}, "ground_state": {"method": "r²SCAN", "program": "dft", "energy_above_hull_meV_per_atom": 0, "magnetic_order": "none"}, "notes_on_the_results": {"notes": ["By Löwdin's projections, O's p orbital along the axis of Vzz holds 1.57 electrons, and the two across it 1.63 each on average. These counts move charge from anions to cations, so they compare only between sites with like neighbours, and to about 0.03 electron. In our tests an imbalance of under 0.2 electron followed the gradient poorly.", "Where the asymmetry is near 1, Vzz's sign and axis say little."]}, "run_times": {"this_property": ["r²SCAN single point with electric field gradients (10 atoms, 7×7×7 k-mesh): 20 s on 4 vCPUs (AMD EPYC).", "r²SCAN single point (10 atoms, 7×7×7 k-mesh): 23 s on 4 vCPUs (AMD EPYC).", "Together these used 2.9 vCPU-minutes."]}}